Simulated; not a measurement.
{"formula": "Cs2ThBr6", "space_group": "P-3m1", "property": "refractive index and optical absorption", "method": {"name": "r²SCAN+rVV10 by independent particles, moved to HSE06's gap, without excitons, local fields, phonons or spin–orbit coupling", "program": "dft", "known_error": "In our tests on 54 crystals with direct gaps over 1.2 eV, it missed the refractive index measured below the gap by 3% on average, while Abbe numbers were about a quarter too high, and absorption near the edge was often only half the measured."}, "notes": ["The onsets rest on HSE06's gap, which is too narrow in such halides, and leave out excitons, which lower a real edge and so take back part of that error. In our tests on five, that gap lay from 1.5 eV under the measured edge of absorption to 0.3 above it.", "The remaining notes are on the crystal's structure and ground state.", "The gap of a halide in r²SCAN+rVV10 is typically 25 to 35% too narrow, by our tests."], "caution": "Some of these results are doubtful; see the notes after them.", "values": {"refractive_index_at_long_wavelengths": 1.82, "electronic_permittivity": 3.3, "refractive_index_at_589_nm": 1.85, "refractive_index_at_589_nm_by_polarisation": {"across c": 1.86, "along c": 1.84}, "birefringence_at_long_wavelengths": 0.017, "birefringence_at_589_nm": 0.019, "abbe_number": 31, "onset_of_direct_absorption_at_1_per_μm_eV": 5.43, "onset_above_band_gap_eV": 0.18, "onset_of_direct_absorption_at_10_per_μm_eV": 5.49, "direct_absorption_at_589_nm_per_μm": 0, "efficiency_of_an_ideal_solar_cell_0.5_μm_thick_by_direct_absorption_percent": 0.0}, "structure": {"cell": {"a": 7.869, "c": 6.312}, "sites": [["Cs", "2d", "1/3", "2/3", 0.2543], ["Th", "1a", 0, 0, 0], ["Br", "6i", 0.1728, 0.8272, 0.7506]], "relaxed_in": "r²SCAN+rVV10", "starting_structure": "a calculated one from the Alexandria database"}, "ground_state": {"method": "r²SCAN+rVV10", "program": "dft", "energy_above_hull_meV_per_atom": 0, "magnetic_order": "none"}, "notes_on_the_results": {"notes": ["Every transition is moved up by 0.86 eV, which makes the least direct gap 5.25 eV, as in HSE06. That is also its band gap.", "The transition across r²SCAN+rVV10's least direct gap, at Γ, is forbidden or nearly so: its Kane energy 2|p|²/m is under 0.01 eV. The first transition at that point whose mean Kane energy is 1 eV or more lies 0.45 eV higher.", "Up to 12 eV, the mean ε₂, smoothed by 0.1 eV, has peaks of 4.7 at 6.2 eV and 5.0 at 8.9 eV.", "Spin–orbit coupling, which is left out, narrows the least direct gap by 0.09 eV, and may move the onsets by as much.", "The remaining notes are on the crystal's structure and ground state.", "Learned potentials relaxed some other structures of this formula and put them higher, and DFT didn't calculate them, so one may still be lower."]}, "run_times": {"this_property": ["HSE06 single point with band energies (9 atoms, 18 k-points, bands at 4 k-points): 29 s on 16 vCPUs (Intel Xeon).", "r²SCAN+rVV10 single point with independent-particle optics (9 atoms, 60 k-points, 106 bands, k·p interpolation between the k-points): 57 s on 4 vCPUs (Intel Xeon).", "r²SCAN+rVV10 single point with independent-particle optics (9 atoms, 60 k-points, 1 k-point for the optics, 39 empty bands): 26 s on 4 vCPUs (Intel Xeon).", "Together these used 13 vCPU-minutes."]}}